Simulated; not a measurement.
{"formula": "AuAsSe4", "space_group": "P-1", "property": "band gap under pressure", "method": {"name": "r²SCAN+rVV10, from cells of slightly less and more volume with the shape and atoms relaxed, at 0 K", "program": "dft", "known_error": "In our tests of r²SCAN on nine mostly stiff crystals without moments, the gap's dE/d ln V was on average 1.0 eV from the measured one and its dE/dP 7 meV per GPa, though a soft crystal's error per GPa can be many times that."}, "notes": ["Its molecules, chains or layers are only weakly bound to one another, so the modulus, and any slope per GPa, is rough.", "The slopes leave out spin–orbit coupling, which can change them."], "caution": "The crystal's structure or ground state is in some doubt; see the notes after the results.", "values": {"gap_slope_with_pressure_meV_per_GPa": -159, "gap_slope_with_log_volume_eV": 1.98, "least_direct_gap_slope_with_log_volume_eV": 3.51, "hydrostatic_bulk_modulus_GPa": 12.4}, "structure": {"cell": {"a": 6.005, "b": 7.492, "c": 8.035, "alpha": 81.82, "beta": 97.93, "gamma": 81.14}, "sites": [["Au", "1a", 0, 0, 0], ["Au", "1h", 0.5, 0.5, 0.5], ["As", "2i", 0.1887, 0.7168, 0.7387], ["Se", "2i", 0.1407, 0.2502, 0.136], ["Se", "2i", 0.1503, 0.7395, 0.4442], ["Se", "2i", 0.3333, 0.9597, 0.847], ["Se", "2i", 0.4388, 0.4352, 0.8005]], "relaxed_in": "r²SCAN+rVV10", "starting_structure": "a calculated one from the Alexandria database"}, "ground_state": {"method": "r²SCAN+rVV10", "program": "dft", "energy_above_hull_meV_per_atom": 112, "band_gap_eV": 1.01, "band_gap_with_spin_orbit_eV": 1.01, "magnetic_order": "none"}, "notes_on_the_results": {"notes": ["With 2% less and more volume (steps of 0.02 in ln V), and the shape and atoms relaxed, the pressure changes by +0.27 and −0.23 GPa, which is a bulk modulus of 12.4 GPa. Each 1% of volume changes a by 0.21%, b by 0.44% and c by 0.36%, and the angles too.", "The r²SCAN+rVV10 gap changes by −41 meV when squeezed and by +38 meV when stretched, so dE/d ln V is 1.98 eV and dE/dP is −158.9 meV per GPa.", "The least direct gap changes by −73 meV when squeezed and by +67 meV when stretched, so its dE/d ln V is 3.51 eV and its dE/dP is −282.7 meV per GPa.", "The remaining notes are on the crystal's structure and ground state.", "The crystal's relaxation moved far from the starting structure.", "At its size, the gap in r²SCAN+rVV10 is typically 20 to 40% too narrow, by our tests, and can be under half the real one."]}, "run_times": {"this_property": ["r²SCAN+rVV10 relaxation in a fixed cell, 11 runs (12 atoms, 120 k-points): from 23 s (4 steps) to 91 s (6 steps) on 16 vCPUs, summing to 9.6 min.", "r²SCAN+rVV10 single point with band energies, 3 runs (12 atoms, 36 k-points, bands at 80 k-points): 8 to 25 s each on 16 vCPUs, summing to 47 s.", "Together these used 2.8 vCPU-hours."]}}